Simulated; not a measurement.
{"formula": "LaBi3Se6", "space_group": "P2_1/m", "property": "point defect", "of": {"defect": "Bi on La's site"}, "method": {"name": "DD-RSH-CAM supercell at one k-point, with the atoms held where r²SCAN+rVV10 left them after a search in PBEsol, and corrected for its size", "program": "VASP 6.6.1, with our DFT code for the band gap and the permittivities, and pydefect 0.10.1 for the correction"}, "notes": ["Charges from +2 to 0 were calculated, in a supercell of 60 atoms whose images lie 12.1 Å apart. There, at one mean-value k-point, away from Γ, VASP relaxed ten defect structures with PBEsol, and then, with r²SCAN+rVV10, the best at each charge that the defect held. A relaxation stops, often at its first step in the second functional, once it is predicted to gain under 4 meV more in the first or 8 meV in the second, and that gain is counted. One that runs out of steps may have up to 50 meV left. The size correction (after Kumagai and Oba) uses a static permittivity of 24 to 43 by axis.", "Only the nearest neighbours are listed, so longer bonds may be left out.", "The remaining notes are on the crystal's structure and ground state.", "Without spin–orbit coupling, the gap in r²SCAN+rVV10 of a compound of Pb, Bi or Po can be far wider than the real one, as it is in PbTe and Bi₂Te₃.", "With spin–orbit coupling a gap in r²SCAN+rVV10 is usually too narrow, so it needn't be nearer the real one than the gap without."], "caution": "Some of these results are doubtful; see the notes after them.", "structure": {"cell": {"a": 12.213, "b": 4.164, "c": 12.117, "beta": 108.36}, "sites": [["La", "2e", 0.1918, 0.25, 0.0419], ["Bi", "2e", 0.3385, 0.25, 0.4434], ["Bi", "2e", 0.5978, 0.25, 0.1505], ["Bi", "2e", 0.9711, 0.25, 0.6905], ["Se", "2e", 0.1193, 0.25, 0.4758], ["Se", "2e", 0.2439, 0.25, 0.8015], ["Se", "2e", 0.5723, 0.25, 0.3958], ["Se", "2e", 0.6065, 0.25, 0.9229], ["Se", "2e", 0.7701, 0.25, 0.7508], ["Se", "2e", 0.9669, 0.25, 0.1111]], "relaxed_in": "r²SCAN+rVV10", "starting_structure": "a calculated one from the Alexandria database"}, "values": {"host_band_gap_eV": 1.59, "stable_charges": [0], "further_charges_may_be_stable": true, "transition_levels": []}, "ground_state": {"method": "r²SCAN+rVV10", "program": "our DFT code", "energy_above_hull_meV_per_atom": 3, "magnetic_order": "none"}, "notes_on_the_results": {"notes": ["VASP then ran DD-RSH-CAM on one of the defect's structures and on the perfect cell, with the atoms held. Those are the states that were stable in r²SCAN or might become so, and the hybrid hasn't tested any other charge. The valence-band top is the perfect cell's highest level, moved by r²SCAN's step from its k-point to the true top, and the gap of 1.6 eV is DD-RSH-CAM's by our DFT code. These values leave out spin–orbit coupling, which narrows the ground state's gap by 0.72 eV. DD-RSH-CAM's share of exact exchange falls from 100% at short range to 9% at long range, which is the inverse of the crystal's electronic permittivity, and is half way between at 0.4 Å.", "The defect is neutral at every Fermi level, with no level found in the gap. No positive state was found to be stable in the gap. No negative state was found to be stable in the gap.", "Counting from the valence-band top, the study from r²SCAN+rVV10's energies, in HSE06's gap of 1.6 eV, has no level in the gap.", "At a charge of 0, it has 8 Se at 2.81 to 3.42 Å, where La had 8 Se at 3.04 to 3.18 Å, and lies 0.3 Å off the site.", "No run was made at a negative charge, since the search stops where PBEsol shows no level of the defect's own for more electrons, so such a state isn't ruled out.", "The remaining notes are on the crystal's structure and ground state.", "The ground state's band edges weren't searched for again with spin–orbit coupling, so its gap with that may be too wide."], "on_the_method": {"known_error": "This sort of defect wasn't checked systematically, but donors' levels deeper than 0.1 eV were 0.4 eV from measured ones on average, and anion vacancies' 0.2 eV."}}, "run_times": {"this_property": ["Our DFT code, r²SCAN DFPT permittivity and Born charges with their ground state (20 atoms, 48 k-points, further k-points of its own for the field's response): 4.5 min on 16 vCPUs (Intel Xeon 6975P-C).", "Our DFT code, RPA@r²SCAN dielectric matrix at one q-point with its ground state (20 atoms, 2 k-points, 2,440 empty bands, 100 eV screening cutoff): 4.2 min on 16 vCPUs (Intel Xeon).", "Our DFT code, DD-RSH-CAM single point (20 atoms, 36 k-points): 87 min on 32 vCPUs (Intel Xeon).", "Our DFT code, DD-RSH-CAM's screened stand-in single point with band energies (20 atoms, 36 k-points, bands at 4 k-points): 84 min on 32 vCPUs (AMD EPYC).", "Our DFT code, r²SCAN single point (20 atoms, 18 k-points): 16 s on 4 vCPUs (AMD EPYC).", "Our DFT code, r²SCAN single point (20 atoms, 81 k-points): 19 s on 16 vCPUs (Intel Xeon).", "Our DFT code, r²SCAN single point with band energies, 2 runs (20 atoms, 18 k-points): 16 s (bands at 34 k-points) and 33 s (bands at 67 k-points) on 16 vCPUs (AMD EPYC).", "Our DFT code, r²SCAN single point with band energies, 2 runs (20 atoms): 26 s (18 k-points, bands at 11 k-points) and 33 s (36 k-points, bands at 4 k-points) on 4 vCPUs (AMD EPYC).", "Our DFT code, HSE06 single point with band energies (20 atoms, 36 k-points, bands at 4 k-points): 94 min on 32 vCPUs (AMD EPYC).", "Our DFT code, r²SCAN DFPT Γ-point phonons, permittivity and Born charges with their ground state (20 atoms, 48 k-points, further k-points of its own for the field's response): 6.4 min on 16 vCPUs (AMD EPYC).", "pydefect, finite-size charge corrections, 5 runs: 2 to 3 s each on 4 vCPUs (AMD EPYC), summing to 11 s.", "Its runs, timed or not, include those on the perfect crystal, and the semilocal search for the defect's structures."]}}